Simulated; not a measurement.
{"formula": "Na2Li2NiF6", "space_group": "P-31m", "property": "magnetic ground state among collinear orders", "method": {"name": "r²SCAN+U (U = 2.4 eV on Ni)", "program": "dft", "known_error": "On oxides and halides with a U in our tests, it told rightly whether a magnet has a net moment or is an antiferromagnet in 158 of 184, missed measured ordered moments by 0.3 μB on average, and gave an order to 10 of 11 that really have none. Its competing phases and elements may have used any of our builds. Put on one zero, their energies agreed within 0.13 meV per atom in nine of ten, but about one magnetic run in fifty ended in another state."}, "notes": ["The moments are spins alone, and a site's is that within a sphere whose radius is about 0.4 of its atom's shortest bond.", "In our tests on five chlorides and bromides, the gap in r²SCAN with a U was up to 1.5 eV too narrow. We have tested no fluoride, whose gap may be several eV too narrow."], "caution": "Some of these results are doubtful; see the notes after them.", "values": {"magnetic_order": "ferromagnetic", "kind_of_order_is_decided_in_this_method": false, "net_moment_μB_per_formula_unit": 2.0, "magnetisation_T": 0.2, "site_moments_μB": {"Ni": 1.76, "F": 0.03}, "list_of_orders": [{"order": "spins opposed in none of the Ni–Ni pairs at 5.05 Å and all at 5.29 Å", "energy_meV_per_magnetic_atom": -0.1}, {"order": "parallel spins", "energy_meV_per_magnetic_atom": 0}, {"order": "spins opposed in 2/3 of the Ni–Ni pairs at 5.05 Å and half at 5.29 Å", "energy_meV_per_magnetic_atom": 0.0}, {"order": "spins opposed in 2/3 of the Ni–Ni pairs at 5.05 Å and none at 5.29 Å", "energy_meV_per_magnetic_atom": 0.0}]}, "structure": {"cell": {"a": 5.054, "c": 5.288}, "sites": [["Na", "2c", "1/3", "2/3", 0], ["Li", "2d", "1/3", "2/3", 0.5], ["Ni", "1b", 0, 0, 0.5], ["F", "6k", 0.3362, 0, 0.2918]], "relaxed_in": "r²SCAN+U (U = 2.4 eV on Ni)", "starting_structure": "a calculated one from the Alexandria database"}, "ground_state": {"method": "r²SCAN+U", "program": "dft", "energy_above_hull_meV_per_atom": 44}, "notes_on_the_results": {"notes": ["By their coarse meshes of k-points, the list's energies can be several meV off.", "The lowest orders that were compared lie within 1 meV per magnetic atom of each other, so in this method the crystal would order only below about 10 K, if at all, unless other pairs of spins couple more strongly.", "The magnetic order is undecided, since the lowest states are too close to rank with confidence. One of them has opposed spins and no net moment, and the values are for another.", "No state is clearly lower than this one, of those found from six collinear starts. The list's distances and energies, per Ni, are from rougher runs with fewer k-points, on the structure relaxed from parallel spins. With the full k-points, and relaxed only where that promised a gain, the best other state lies 0.1 meV per Ni lower. That is so slight that parallel spins are shown by convention. The gap depends on the order: in r²SCAN+U and on the same k-points, another state, with opposed spins and no net moment, has a gap that is 0.06 eV wider. The list leaves out further states, from 0.0 up."]}}